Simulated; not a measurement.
{"formula": "SrPdGa3", "space_group": "Cmcm", "property": "barrier to an atom's migration", "of": {"atom": "Ga", "mechanism": "interstitial", "path": "the easiest"}, "method": {"name": "a search for hops in the learned potential PET-MAD, which gave no path to be calculated in r²SCAN", "program": "UPET 0.3.1 and ASE 3.30", "known_error": "For self-interstitials in our tests, plain r²SCAN was within 0.06 eV of the measured barrier in four pure metals, and 0.8 eV above it in platinum."}, "notes": ["The search ran in the learned potential PET-MAD, in a supercell of 60 atoms that repeats every 10.5 Å, with the crystal's lattice held. The interstitial and its saddles were then relaxed again in a cell of 240 atoms (16.2 Å), whose energies are given.", "Within one search, any second potential only recalculates the energies, with no atom moved, and its figures aren't given here."], "values": {"barrier_eV": null}, "structure": {"cell": {"a": 6.431, "b": 10.451, "c": 5.991}, "sites": [["Sr", "4c", 0, 0.2351, 0.25], ["Pd", "4c", 0, 0.9011, 0.25], ["Ga", "4c", 0, 0.6599, 0.25], ["Ga", "8e", 0.2804, 0, 0]], "relaxed_in": "r²SCAN", "starting_structure": "a calculated one from the Materials Project"}, "ground_state": {"method": "r²SCAN", "program": "dft", "energy_above_hull_meV_per_atom": 0, "magnetic_order": "none"}, "notes_on_the_results": {"notes": ["No barrier is given, since in the learned potential PET-MAD the extra Ga takes a site of Pd and pushes that atom out, which would then move on in its place.", "The interstitial can rest in several forms. Form A is at (0.50, 0.39, 0.25), with 1 Pd at 2.52 Å and 5 Ga at 2.61 to 2.71 Å (1 atom of Pd has moved 2.6 Å). Form B, which is 0.25 eV higher, is at (0.13, 0.17, 0.75), with 1 Pd at 2.33 Å and 3 Ga at 2.38 to 2.58 Å (1 atom of Pd has moved 1.2 Å). Form C, which is 0.50 eV higher, is at (0.25, 0.25, 0.00), with 2 Pd at 2.53 Å, 4 Ga at 2.54 to 2.73 Å and 2 Sr at 2.77 Å.", "Energies are counted from the interstitial's lowest form. The interstitial's lowest hops are one from form B to form B, of 1.68 Å along a, with its saddle at 0.74 eV; one from form B to form C, of 1.89 Å, at 0.83 eV; one from form A to form B, in which 2 atoms move together, by 4.24 and 1.98 Å, at 0.86 eV; one from form A to form C, in which 2 atoms move together, by 3.97 and 2.56 Å, at 0.87 eV; one from form B to form B, in which 2 atoms move, but not in step, by 4.17 and 1.98 Å, at 0.87 eV. Of 40 candidate hops, 25 were followed to a saddle, and 14 of those proved to be several hops in a row. The search dropped 2 of the 40 beforehand, for lying over about 5 eV halfway or for sliding to another resting place.", "As the potential relaxes them, without DFT, the hops that it followed to a saddle cross the crystal in the ac plane at 0.83 eV, which fails a check and may be far off. That figure doesn't count as a value. Halfway along, and roughly relaxed by the potential in the smaller cell, one hop whose saddle wasn't reached lies at 0.62 eV. The search broke down there, so that is no result. Every barrier, place, length and energy here, but the perfect crystal's, comes from structures that the learned potential relaxed and DFT didn't."]}, "run_times": {"this_property": ["The learned potential PET-MAD, relaxations and nudged elastic bands for an interstitial's hops, then single points of the smaller cell in PET-OMat (61 atoms, at least 25 paths, minima and saddles relaxed again with 241 atoms): 2.2 h on 16 vCPUs (AMD EPYC)."]}}